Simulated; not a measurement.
{"formula": "MoPd4Pt3", "space_group": "Pmmn", "property": "orbital make-up of the electronic states", "method": {"name": "r²SCAN, with Löwdin's projections of the states", "program": "our DFT code", "known_error": "In our tests on 61 crystals, our DFT code and VASP agreed within 0.05 eV on a centre and 1 point on a share nine times in ten, but another choice of orbitals often changes a share by 10 to 60% of itself, and typically moves a centre by 0.1 eV, or by 0.3 for an early metal's d and 0.7 for a metal's p."}, "notes": ["Our DFT code projects the states on free atoms' orbitals, made orthogonal by Löwdin's method, and our own script averages over energy, so counts and shares are approximate.", "A shell's centre is the mean energy of the middle 80% of its filled states, over all its element's atoms, and its marks are the means around their 10% and 90% points. Its count includes its share of the bonds, so a formally empty shell has one too.", "Energies are from the Fermi level, and states are counted down to −12 eV, or −17 for Mo 4d. A shell may have gaps between its marks, so its centre is a mean and needn't be a level. Weight in a distant band can pull a mark far out, and the centre too.", "Densities of states are of both spins, and are converged to about 5%, except beside narrow peaks and in dips. Those at the Fermi level are averaged over about 0.1 eV, so beside a steep edge they take in its tail.", "The rest of the states lies in shells that aren't named, such as most elements' outer s, or in no orbital, as between the atoms. Most metals' empty p shells aren't projected on, so their neighbours' counts and shares take in part of that weight.", "These states are calculated without spin–orbit coupling, which would split Pt 5d."], "values": {"filled_shells": {"Mo 4d": {"electrons_per_atom": 5.0, "centre_eV": -3.36, "lower_mark_eV": -6.2, "upper_mark_eV": -0.7}, "Pd 4d": {"electrons_per_atom": 9.2, "centre_eV": -2.81, "lower_mark_eV": -5.0, "upper_mark_eV": -0.8}, "Pt 5d": {"electrons_per_atom": 8.9, "centre_eV": -3.69, "lower_mark_eV": -6.1, "upper_mark_eV": -0.9}}, "states_at_the_fermi_level_per_eV_per_atom": 0.88, "mean_states_per_eV_per_atom_in_ranges_from_the_fermi_level": {"−1.5 to 0 eV": 1.25, "−0.3 to 0 eV": 0.98, "0 to 0.3 eV": 0.8, "0 to 1.5 eV": 0.73}, "shares_at_the_fermi_level_percent": {"Pd 4d": 46, "Pt 5d": 27, "Mo 4d": 16, "the rest": 10}, "states_at_the_fermi_level_per_eV_per_atom_of_its_element": {"Mo 4d": 1.15, "Pd 4d": 0.81, "Pt 5d": 0.64}}, "structure": {"origin_choice": 2, "cell": {"a": 3.919, "b": 7.882, "c": 7.784}, "sites": [["Mo", "2a", 0.25, 0.25, 0.1193], ["Pd", "2a", 0.25, 0.25, 0.6243], ["Pd", "2b", 0.25, 0.75, 0.6314], ["Pd", "4e", 0.25, 0.0018, 0.3723], ["Pt", "2b", 0.25, 0.75, 0.1212], ["Pt", "4e", 0.25, 0.5048, 0.8761]], "relaxed_in": "r²SCAN", "starting_structure": "a calculated one from the Alexandria database"}, "ground_state": {"method": "r²SCAN", "program": "our DFT code", "energy_above_hull_meV_per_atom": 6, "magnetic_order": "none"}, "notes_on_the_results": {"notes": ["Within 1.5 eV of the Fermi level the density of states, per eV and atom and averaged over about 0.1 eV, is highest (1.62) at −0.75 eV. Within 1.5 eV of the Fermi level it is lowest (0.58) at the upper end of that range."]}, "run_times": {"this_property": ["Our DFT code, r²SCAN single point with density of states (16 atoms, 225 k-points, 1,377-point k-mesh for the density of states): 52 s on 16 vCPUs (Intel Xeon)."]}}